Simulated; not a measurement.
{"formula": "La3Pd2Al9", "space_group": "Immm", "property": "optical response and colour of a metal", "method": {"name": "r²SCAN", "program": "dft", "known_error": "In our tests on 21 metals, its reflectance near 633 nm missed the measured one by 4 percentage points in the median, but by 19 to 28 in copper, TiN and AuAl₂, and in an earlier test by 38 in VN."}, "notes": ["The spectrum is that of independent particles, without local fields or spin–orbit coupling. The free electrons' damping isn't calculated, but taken as 0.1 eV. The transitions between bands are smeared by 0.1 eV, and their lifetimes, which would smooth peaks and dips, are left out.", "A reflectance is a flat surface's at normal incidence, and the colour is that of its mirror reflection in daylight. They and ε are means over polarisations. The film is free-standing and has that mean ε, and the sunlight is AM1.5G. The sphere is far smaller than the wavelength, and a value for a range is a mean over photon energy.", "r²SCAN misplaces the f levels of La, so the transitions from or to them are unreliable.", "The lowest plasmon is taken as the first energy at which ε₁ rises through zero with an ε₂ under 2, or under 5 if that zero is sharp. The strongest peak of energy loss can lie far higher. Over 8 eV ε₁ often grazes zero, so the plasmon can be many eV wide, and another zero could have counted. Its energy hasn't been tested against measurement."], "structure": {"cell": {"a": 4.432, "b": 10.048, "c": 12.836}, "sites": [["La", "2a", 0, 0, 0], ["La", "4i", 0, 0, 0.3078], ["Pd", "4h", 0, 0.2116, 0.5], ["Al", "2d", 0.5, 0, 0.5], ["Al", "8l", 0, 0.2799, 0.1253], ["Al", "8l", 0, 0.3623, 0.3392]], "relaxed_in": "r²SCAN", "starting_structure": "a calculated one from the Alexandria database"}, "values": {"unscreened_plasma_energy_of_free_electrons_eV": 2.88, "least_unscreened_plasma_energy_over_polarisations_eV": 2.38, "polarisation_of_plasmon_and_onset": "along b", "lowest_plasmon_eV": 13.46, "interband_onset_eV": null, "reflectance_percent": {"450 nm": 57, "550 nm": 58, "633 nm": 61, "650 nm": 61}, "permittivity_at_633_nm": {"ε1": -2.6, "ε2": 30}, "interband_ε2": {"0.5 eV": 46, "0.75 eV": 38, "1 eV": 37, "1.25 eV": 35, "1.5 eV": 30, "2 eV": 29, "3 eV": 13, "5 eV": 8.9}, "plasmonic_quality_−ε1/ε2_at_633_nm": 0.09, "colour_CIELAB": {"L*": 81, "a*": 1, "b*": 2, "C*": 2}, "sunlight_absorbed_by_an_opaque_piece_percent": 41, "daylight_through_a_10_nm_film_percent": 19, "width_of_hyperbolic_range_eV": 0.0, "absorption_of_a_small_sphere_in_water_um2_per_um3": {"400 to 700 nm": 14, "700 to 1350 nm": 3.9}, "mean_interband_ε2_from_800_to_2500_nm": 37}, "ground_state": {"method": "r²SCAN", "program": "dft", "energy_above_hull_meV_per_atom": 45, "magnetic_order": "none"}, "notes_on_the_results": {"notes": ["The free electrons' plasma energy is 2.88 eV (3.1 along a, 3.1 along b and 2.4 along c). The plasmon is given for light polarised along b, where the crystal conducts best. That polarisation's ε₁ first rises through zero at 0.48 eV, but with an ε₂ of 56 that is too damped to count as a plasmon. The lowest zero that is sharp, or has little loss, is the plasmon at 13.46 eV.", "For light polarised along b, the ε₂ of the transitions between bands is already over 1 at 0.3 eV, the lowest energy that is looked at, so no onset is given. A clear window, in which it stays under 1 just above the plasmon, is looked for only where the plasmon lies under 5 eV.", "At 633 nm, depending on the polarisation, it reflects 59% along a, 59% along b and 65% along c, a contrast of 7 points by the unrounded values.", "The absorption of a small sphere of it in water has no strong, clear peak between 0.5 and 5 eV, but rises to 60 μm² per μm³ by 5 eV. The sphere's plasmon needs ε₁ near −3.5 and a small ε₂.", "From 1.22 eV to 1.90 eV, ε₁ is negative for one polarisation and positive for another, and that is the widest of several such stretches. But to count as hyperbolic it has to be larger in size than ε₂ in both, and no such range is 0.05 eV wide. Within that stretch it comes nearest at 1.48 eV, where ε is 6.3 + 31i along a, −5.2 + 29i along b and 13 + 31i along c."]}, "run_times": {"this_property": ["r²SCAN single point with independent-particle optics (14 atoms, 288 k-points, 144-point k-mesh for the optics, 178 bands, k·p interpolation between the k-points): 47 s on 16 vCPUs (AMD EPYC)."]}}